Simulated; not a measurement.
{"material": "amorphous Nb₂O₅ on monolayer WS₂", "family": "amorphous insulators on monolayer channels", "design": {"channel": "WS2", "host": "Nb", "guest": null, "share": 0.4, "nitrogen": 0}, "what": "one periodic stack of amorphous Nb₂O₅ and monolayer WS₂, with two interfaces", "formula": "Nb32W12H8O84S24", "method": "A stack is periodic, with one perfect trigonal prismatic sheet of 12 formula units between the two faces of a film of the insulator. The film was melted and quenched alone by the learned potential PET-MAD, with every mass set to 25 u, and four hydrogens on each face, which extra anions balance (two H₂O in an oxide). Restraints kept it within 21 Å, the anions apart, and each hydrogen on an anion near its face. That potential, with D3's dispersion, laid the sheet on the film and set the stack's height. Then r²SCAN+rVV10 relaxed its atoms for up to about eight steps at Γ, and r²SCAN at one other k-point lined up the sheet and the film's middle by the potentials at their atoms. The insulator's edges are medians over 6 cells of the glass alone, which PET-MAD quenched and r²SCAN relaxed. They are from PBE0 with 1/ε∞ of exact exchange, in one snapshot of PET-MAD's zero-point and 300 K vibrations. The sheet is cut from the 2H crystal, as r²SCAN+rVV10 relaxes that. Its edges are the free sheet's in HSE06, each moved as spin–orbit coupling moves r²SCAN's. The code is our DFT code, but for the crystal, the spin–orbit shifts and the glass's ε∞, which are VASP's.", "check_against_measurements": {"summary": "This method failed its check, against 20 barriers for holes by photoemission on MoS₂ and WS₂ of one or more layers. A change of insulator was 1.31 eV off (root mean square), where 0.5 was allowed and predicting no change gives 1.28. The values were 1.0 eV off, and the worst, one each of TiO₂ and ZnO, 2.5 eV. Three changes of channel on silica were 0.95 eV off, against 0.57. Six conduction edges by internal photoemission were from 0.4 eV too low to 1.4 eV too high. These figures are from before hydrogen was tethered to the anions in the melt. The channel's gap, which the barrier for electrons subtracts, is unchecked, as are the density, the permittivity and the bonds.", "properties": {}}, "caveats": ["The barriers rest on the dipoles of the film's faces, which the potential and the assumed amount of hydrogen set, and the standard errors leave that out. The potential feels no long-range field, and nothing keeps a film unpolarised. So a stack's barriers are for the film's middle, between faces whose own can differ by 2 eV. An insulator that is grown on a sheet may meet it quite differently, and its screening of the sheet's gap isn't included.", "A stack has a gap if r²SCAN gives it over 0.3 eV at its one k-point. The others are averaged in, and the mean is unsound if they are the majority.", "By our own rule, a cell is partly crystallised if its cations' strongest Bragg peak is over half a perfect crystal's. Glassy ones have 0.15 to 0.4 of it, and some lie between.", "The hybrid's gaps of these glasses can miss those of real films by about 2 eV either way. Silica's is 9.9 eV against a measured 8.9 (Afanas'ev and Stesmans, 2000).", "The quick quench leaves defects in some films, such as molecules of water, or silicon with under four anions."], "this_stack": {"electron_barrier_ev": -0.049, "hole_barrier_ev": 3.228, "r2scan_gap_at_one_k_point_ev": 1.328}, "mean_of_all_stacks": {"electron_barrier_ev": -0.037, "hole_barrier_ev": 3.216, "percent_with_a_gap": 100.0}, "partly_crystallised": false, "strongest_bragg_peak_of_the_cations": 0.269, "closest_pair_across_without_hydrogen": {"atoms": "S–O", "angstrom": 3.04}, "hydrogens_on_no_anion": 0, "oxygens_with_two_or_more_hydrogens": 2, "quench_ps": 15.0, "structure_from_learned_potential": {"lattice_angstrom": [[10.97, 0.0, 0.0], [-5.485, 9.5, 0.0], [0.0, 0.0, 26.978]], "sites_fractional": [["W", 0.1679, 0.6535, 0.0673], ["S", 0.8355, 0.3197, 0.0093], ["S", 0.835, 0.3207, 0.1252], ["W", 0.335, 0.9871, 0.0677], ["S", 0.002, 0.6536, 0.0091], ["S", 0.0014, 0.6536, 0.125], ["W", 0.1681, 0.1533, 0.0679], ["S", 0.8353, 0.821, 0.0093], ["S", 0.8342, 0.8185, 0.1241], ["W", 0.3351, 0.487, 0.0671], ["S", 0.0012, 0.1523, 0.0107], ["S", 0.001, 0.1536, 0.1256], ["W", 0.5017, 0.8204, 0.0673], ["S", 0.1676, 0.4864, 0.0094], ["S", 0.1684, 0.4876, 0.1251], ["W", 0.5015, 0.3203, 0.0672], ["S", 0.1691, 0.9877, 0.0099], ["S", 0.1674, 0.9861, 0.1254], ["W", 0.6668, 0.6523, 0.0667], ["S", 0.3337, 0.3192, 0.0094], ["S", 0.3351, 0.321, 0.1253], ["W", 0.8343, 0.9869, 0.0676], ["S", 0.501, 0.654, 0.009], ["S", 0.5015, 0.6542, 0.1249], ["W", 0.6682, 0.154, 0.0673], ["S", 0.3348, 0.8207, 0.0096], ["S", 0.3351, 0.8202, 0.1252], ["W", 0.8347, 0.4866, 0.067], ["S", 0.5008, 0.153, 0.0095], ["S", 0.5016, 0.154, 0.1253], ["W", 0.0021, 0.8197, 0.067], ["S", 0.668, 0.4863, 0.0091], ["S", 0.6683, 0.4873, 0.125], ["W", 0.0013, 0.32, 0.0675], ["S", 0.6686, 0.9872, 0.0095], ["S", 0.6678, 0.9874, 0.1252], ["O", 0.704, 0.9647, 0.6617], ["Nb", 0.0329, 0.3846, 0.4173], ["O", 0.7831, 0.754, 0.6737], ["O", 0.4352, 0.0079, 0.4799], ["O", 0.5511, 0.8375, 0.5748], ["Nb", 0.0856, 0.6522, 0.7851], ["O", 0.3721, 0.1659, 0.7799], ["Nb", 0.6771, 0.563, 0.6549], ["O", 0.9077, 0.1965, 0.3989], ["O", 0.1396, 0.4787, 0.4781], ["Nb", 0.275, 0.8847, 0.2932], ["O", 0.1026, 0.4872, 0.3607], ["O", 0.0926, 0.8192, 0.7758], ["Nb", 0.0613, 0.1165, 0.564], ["O", 0.8913, 0.4271, 0.4324], ["Nb", 0.4068, 0.0849, 0.4198], ["O", 0.1203, 0.7402, 0.3309], ["Nb", 0.8678, 0.9538, 0.6814], ["O", 0.3214, 0.9642, 0.7223], ["Nb", 0.8395, 0.1618, 0.3295], ["Nb", 0.8316, 0.2888, 0.5595], ["O", 0.0937, 0.0457, 0.7976], ["Nb", 0.5622, 0.938, 0.2747], ["Nb", 0.3526, 0.6291, 0.7997], ["O", 0.39, 0.9694, 0.5917], ["Nb", 0.1518, 0.6088, 0.539], ["O", 0.7858, 0.9106, 0.7505], ["O", 0.3134, 0.1827, 0.3852], ["O", 0.0296, 0.2134, 0.9078], ["O", 0.9932, 0.1467, 0.7082], ["O", 0.1821, 0.8005, 0.2336], ["Nb", 0.7783, 0.3223, 0.6877], ["O", 0.9424, 0.218, 0.5427], ["O", 0.0524, 0.6914, 0.8683], ["O", 0.2616, 0.1662, 0.6905], ["O", 0.2886, 0.3386, 0.3264], ["O", 0.4321, 0.2072, 0.5402], ["O", 0.5539, 0.4005, 0.8278], ["O", 0.6611, 0.6621, 0.5969], ["Nb", 0.3185, 0.0009, 0.536], ["O", 0.7042, 0.2978, 0.5118], ["Nb", 0.4917, 0.6446, 0.578], ["O", 0.3843, 0.6404, 0.7335], ["O", 0.0431, 0.0306, 0.3881], ["O", 0.1928, 0.2689, 0.6085], ["O", 0.6685, 0.4409, 0.5882], ["Nb", 0.5002, 0.1108, 0.7459], ["O", 0.1306, 0.6489, 0.7151], ["O", 0.4072, 0.8191, 0.6643], ["O", 0.5862, 0.8379, 0.2291], ["O", 0.0014, 0.2128, 0.8132], ["O", 0.7682, 0.1168, 0.2567], ["O", 0.0327, 0.9286, 0.696], ["O", 0.8417, 0.5673, 0.3606], ["Nb", 0.5603, 0.9675, 0.6237], ["O", 0.8368, 0.3272, 0.3288], ["Nb", 0.7021, 0.5024, 0.7833], ["O", 0.2726, 0.7392, 0.8186], ["O", 0.9599, 0.4919, 0.5444], ["O", 0.0035, 0.1558, 0.3069], ["O", 0.6048, 0.1398, 0.6797], ["O", 0.4808, 0.497, 0.5313], ["O", 0.6993, 0.5093, 0.4679], ["O", 0.1714, 0.3049, 0.4239], ["O", 0.593, 0.2388, 0.4086], ["Nb", 0.0581, 0.2998, 0.7538], ["O", 0.1956, 0.2601, 0.5114], ["Nb", 0.1166, 0.1107, 0.4508], ["Nb", 0.7264, 0.4376, 0.4105], ["O", 0.8061, 0.505, 0.6748], ["Nb", 0.3542, 0.3147, 0.8163], ["O", 0.1387, 0.4933, 0.7876], ["Nb", 0.1764, 0.0039, 0.7407], ["O", 0.2536, 0.2092, 0.869], ["O", 0.3831, 0.5664, 0.6329], ["O", 0.8347, 0.9606, 0.8589], ["O", 0.5641, 0.0364, 0.7864], ["O", 0.8722, 0.3257, 0.6299], ["O", 0.175, 0.4239, 0.6884], ["Nb", 0.4, 0.3994, 0.3866], ["O", 0.6674, 0.1214, 0.583], ["Nb", 0.2855, 0.3333, 0.6687], ["O", 0.3348, 0.6039, 0.5297], ["O", 0.8885, 0.5303, 0.7914], ["O", 0.3617, 0.9665, 0.37], ["O", 0.6688, 0.9967, 0.3391], ["O", 0.3906, 0.5465, 0.4227], ["Nb", 0.7301, 0.8311, 0.8112], ["Nb", 0.0424, 0.0885, 0.8611], ["O", 0.3861, 0.7979, 0.3037], ["O", 0.6361, 0.5572, 0.7314], ["Nb", 0.9795, 0.5493, 0.3228], ["O", 0.0391, 0.9405, 0.9018], ["Nb", 0.1573, 0.1396, 0.3318], ["O", 0.9776, 0.0222, 0.4965], ["O", 0.7647, 0.6823, 0.8195], ["O", 0.2026, 0.0297, 0.2952], ["O", 0.65, 0.3204, 0.7469], ["O", 0.3607, 0.4867, 0.8375], ["O", 0.2587, 0.3316, 0.7574], ["O", 0.1606, 0.0185, 0.5627], ["O", 0.9664, 0.5478, 0.2584], ["O", 0.5798, 0.4592, 0.3698], ["Nb", 0.5909, 0.3804, 0.5272], ["O", 0.2301, 0.0327, 0.4646], ["Nb", 0.3162, 0.4453, 0.4842], ["O", 0.1812, 0.6211, 0.6082], ["O", 0.9005, 0.3252, 0.7335], ["O", 0.5413, 0.765, 0.823], ["O", 0.863, 0.9483, 0.2279], ["O", 0.9324, 0.0133, 0.6128], ["O", 0.1903, 0.7842, 0.5218], ["O", 0.4174, 0.3471, 0.4563], ["O", 0.484, 0.415, 0.6595], ["Nb", 0.261, 0.6366, 0.6738], ["O", 0.4523, 0.0228, 0.2591], ["H", 0.7631, 0.8814, 0.2221], ["H", 0.821, 0.0828, 0.2371], ["H", 0.0966, 0.7063, 0.2345], ["H", 0.915, 0.9293, 0.2035], ["H", 0.0115, 0.2848, 0.8969], ["H", 0.1471, 0.7367, 0.8812], ["H", 0.0257, 0.7637, 0.8718], ["H", 0.9607, 0.8855, 0.9236]]}, "structure_after_r2scan": {"lattice_angstrom": [[10.97, 0.0, 0.0], [-5.485, 9.5, 0.0], [0.0, 0.0, 26.978]], "sites_fractional": [["W", 0.2312, 0.6528, 0.0751], ["S", 0.8982, 0.3192, 0.0171], ["S", 0.8976, 0.3196, 0.1336], ["W", 0.3977, 0.986, 0.0754], ["S", 0.0646, 0.6527, 0.0168], ["S", 0.0639, 0.6518, 0.1328], ["W", 0.2315, 0.1527, 0.0759], ["S", 0.8978, 0.8197, 0.0173], ["S", 0.8984, 0.8185, 0.1328], ["W", 0.3979, 0.4862, 0.0755], ["S", 0.0654, 0.1521, 0.0179], ["S", 0.0643, 0.1526, 0.1342], ["W", 0.5643, 0.8194, 0.0754], ["S", 0.231, 0.4854, 0.0172], ["S", 0.2312, 0.4864, 0.1335], ["W", 0.5646, 0.3194, 0.0755], ["S", 0.2317, 0.9869, 0.0171], ["S", 0.2315, 0.9859, 0.1338], ["W", 0.7303, 0.6518, 0.0751], ["S", 0.3978, 0.3192, 0.0176], ["S", 0.3983, 0.3198, 0.1339], ["W", 0.8978, 0.9866, 0.0755], ["S", 0.5639, 0.6525, 0.0171], ["S", 0.5647, 0.653, 0.1335], ["W", 0.7312, 0.1529, 0.0752], ["S", 0.398, 0.8196, 0.017], ["S", 0.3973, 0.8192, 0.1335], ["W", 0.8974, 0.4857, 0.075], ["S", 0.5643, 0.1528, 0.0172], ["S", 0.5644, 0.1523, 0.1336], ["W", 0.0658, 0.8197, 0.0751], ["S", 0.7304, 0.4854, 0.017], ["S", 0.7314, 0.486, 0.1336], ["W", 0.0644, 0.3191, 0.0756], ["S", 0.7313, 0.9861, 0.0171], ["S", 0.7306, 0.9864, 0.1333], ["O", 0.6843, 0.9643, 0.657], ["Nb", 0.0181, 0.3889, 0.4133], ["O", 0.7629, 0.7539, 0.6711], ["O", 0.4153, 0.0128, 0.4768], ["O", 0.5262, 0.8371, 0.5716], ["Nb", 0.0604, 0.6493, 0.782], ["O", 0.3502, 0.1649, 0.7764], ["Nb", 0.6567, 0.5639, 0.6519], ["O", 0.8961, 0.1983, 0.3974], ["O", 0.1229, 0.4828, 0.4743], ["Nb", 0.2618, 0.8876, 0.2919], ["O", 0.0888, 0.4887, 0.3562], ["O", 0.0688, 0.8164, 0.772], ["Nb", 0.0411, 0.1202, 0.5608], ["O", 0.8751, 0.4294, 0.428], ["Nb", 0.3892, 0.0937, 0.4171], ["O", 0.1007, 0.742, 0.329], ["Nb", 0.848, 0.9554, 0.679], ["O", 0.2991, 0.961, 0.72], ["Nb", 0.823, 0.1636, 0.3279], ["Nb", 0.8089, 0.2902, 0.5552], ["O", 0.0762, 0.0441, 0.7961], ["Nb", 0.5466, 0.9326, 0.276], ["Nb", 0.3344, 0.6361, 0.7974], ["O", 0.3706, 0.9753, 0.5889], ["Nb", 0.1325, 0.6097, 0.5356], ["O", 0.7629, 0.9128, 0.7472], ["O", 0.2966, 0.1904, 0.3811], ["O", 0.0041, 0.1925, 0.9112], ["O", 0.9728, 0.1467, 0.7054], ["O", 0.1687, 0.7984, 0.2335], ["Nb", 0.7565, 0.3222, 0.685], ["O", 0.924, 0.222, 0.5399], ["O", 0.0172, 0.6791, 0.8641], ["O", 0.2425, 0.163, 0.6861], ["O", 0.2742, 0.3447, 0.3219], ["O", 0.4148, 0.2111, 0.536], ["O", 0.5291, 0.3999, 0.824], ["O", 0.6431, 0.6638, 0.5936], ["Nb", 0.2983, 0.0038, 0.5327], ["O", 0.6853, 0.2986, 0.507], ["Nb", 0.4733, 0.6468, 0.5759], ["O", 0.3636, 0.6436, 0.7312], ["O", 0.0285, 0.0347, 0.3835], ["O", 0.1729, 0.2702, 0.6057], ["O", 0.6506, 0.443, 0.5833], ["Nb", 0.4784, 0.1092, 0.7423], ["O", 0.1081, 0.6492, 0.7109], ["O", 0.3864, 0.8217, 0.6615], ["O", 0.5678, 0.8232, 0.2344], ["O", 0.0021, 0.2222, 0.8114], ["O", 0.7519, 0.1069, 0.2561], ["O", 0.0111, 0.9292, 0.6936], ["O", 0.8225, 0.5699, 0.3559], ["Nb", 0.5386, 0.9694, 0.621], ["O", 0.8175, 0.3272, 0.3269], ["Nb", 0.6775, 0.5026, 0.7795], ["O", 0.2447, 0.7357, 0.8175], ["O", 0.9411, 0.4946, 0.5418], ["O", 0.9894, 0.1624, 0.3043], ["O", 0.5838, 0.1387, 0.6759], ["O", 0.4664, 0.5028, 0.5276], ["O", 0.6846, 0.5127, 0.4635], ["O", 0.1582, 0.3103, 0.4199], ["O", 0.5761, 0.2433, 0.4042], ["Nb", 0.0411, 0.3037, 0.7509], ["O", 0.1773, 0.2634, 0.5079], ["Nb", 0.0942, 0.1137, 0.4462], ["Nb", 0.7114, 0.4418, 0.4056], ["O", 0.7851, 0.5066, 0.6722], ["Nb", 0.3296, 0.3128, 0.8122], ["O", 0.1169, 0.4949, 0.7824], ["Nb", 0.156, 0.0038, 0.7383], ["O", 0.2342, 0.2141, 0.8664], ["O", 0.3709, 0.571, 0.6322], ["O", 0.8161, 0.9653, 0.8547], ["O", 0.5437, 0.0359, 0.7827], ["O", 0.8458, 0.3272, 0.6262], ["O", 0.1552, 0.4249, 0.6849], ["Nb", 0.382, 0.4056, 0.3823], ["O", 0.6478, 0.1213, 0.5793], ["Nb", 0.2669, 0.3319, 0.6665], ["O", 0.31, 0.5952, 0.5297], ["O", 0.8628, 0.5264, 0.7851], ["O", 0.3404, 0.9733, 0.3679], ["O", 0.6523, 0.0017, 0.3406], ["O", 0.374, 0.5511, 0.4205], ["Nb", 0.7103, 0.8331, 0.8081], ["Nb", 0.0217, 0.0835, 0.8605], ["O", 0.3688, 0.7991, 0.3068], ["O", 0.6085, 0.5552, 0.728], ["Nb", 0.9653, 0.5524, 0.3197], ["O", 0.0211, 0.9315, 0.897], ["Nb", 0.1435, 0.1448, 0.3269], ["O", 0.9576, 0.027, 0.4929], ["O", 0.745, 0.6837, 0.8146], ["O", 0.1898, 0.034, 0.2915], ["O", 0.6253, 0.3189, 0.7425], ["O", 0.3344, 0.4855, 0.8318], ["O", 0.2409, 0.3303, 0.7508], ["O", 0.1412, 0.0224, 0.5585], ["O", 0.9551, 0.5491, 0.2556], ["O", 0.5612, 0.4634, 0.3666], ["Nb", 0.572, 0.385, 0.5223], ["O", 0.2109, 0.0397, 0.4612], ["Nb", 0.3003, 0.4474, 0.4812], ["O", 0.1627, 0.6192, 0.6051], ["O", 0.877, 0.3198, 0.7304], ["O", 0.5219, 0.7684, 0.8206], ["O", 0.8481, 0.9288, 0.2384], ["O", 0.9151, 0.0149, 0.6098], ["O", 0.1751, 0.7869, 0.519], ["O", 0.4019, 0.3504, 0.4528], ["O", 0.4648, 0.4107, 0.6555], ["Nb", 0.2399, 0.6373, 0.6711], ["O", 0.4386, 0.0184, 0.2575], ["H", 0.7498, 0.8576, 0.2324], ["H", 0.8041, 0.0673, 0.2392], ["H", 0.0839, 0.7034, 0.2334], ["H", 0.9032, 0.9092, 0.2153], ["H", 0.0455, 0.293, 0.9159], ["H", 0.1078, 0.7117, 0.8796], ["H", 0.9984, 0.7565, 0.8696], ["H", 0.9859, 0.904, 0.9307]]}, "definitions": "The barrier for holes is the channel's valence edge less the insulator's, and that for electrons is the insulator's conduction edge less the channel's. By our own rule, the glass's valence edge passes over one filled level for every 20 anions, which in oxides usually puts it 0.2 to 0.7 eV under the highest, and with nitrogen can put it further. Its conduction edge passes over up to as many empty levels that are spread over fewer than ten atoms.", "run_times": ["r²SCAN and HSE06 on the channel in our DFT code, 2 runs (3 to 12 atoms): 22 to 28 s each on 16 vCPUs (AMD EPYC, Intel Xeon).", "melt, quench and vibrations of the glass with PET-MAD, 6 runs (98 atoms): 1,696 to 1,790 s each on 4 vCPUs (Intel Xeon).", "r²SCAN relaxation of the glass in our DFT code, 6 runs (98 atoms): 217 to 749 s each on 16 vCPUs (AMD EPYC, Intel Xeon).", "levels of the glass in our DFT code, once with HSE06 and twice with dielectric-dependent PBE0, 6 runs (98 atoms): 242 to 459 s each on 16 vCPUs (AMD EPYC).", "melt and quench of the film with PET-MAD, 16 runs (124 atoms): 790 to 2,065 s each on 4 vCPUs (AMD EPYC, Intel Xeon).", "relaxation of the sheet on the film with PET-MAD and D3, 16 runs (160 atoms): 249 to 810 s each on 4 vCPUs (AMD EPYC, Intel Xeon).", "r²SCAN+rVV10 relaxation of the stack in our DFT code, 16 runs (160 atoms): 60 to 149 s each on 16 vCPUs (AMD EPYC, Intel Xeon)."]}